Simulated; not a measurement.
{"formula": "MnF2", "space_group": "Pbcn", "property": "Bader charges", "method": {"name": "r²SCAN+U (U = 1.7 eV on Mn), with Bader's analysis of the density", "program": "our DFT code", "known_error": "In our tests on over 100 crystals, our DFT code's and VASP's mean charges of an element differed by 0.01 e in the median, and by about 0.3 e at most, in perchlorates, where our DFT code's match a calculation with all the electrons."}, "notes": ["A Bader charge is not an oxidation state: in a salt it's usually smaller, and in an alloy it also counts how the atoms share the space.", "Our own script averages the atoms' charges, and gives any maximum of the density on a bond between two like atoms of a non-metal or metalloid to those atoms.", "The remaining notes are on the crystal's structure and ground state.", "In our tests on five chlorides and bromides, the gap in r²SCAN with a U was up to 1.5 eV too narrow. We have tested no fluoride, whose gap may be several eV too narrow.", "r²SCAN+U can choose the wrong magnetic order, or give one to a crystal that really has none."], "caution": "The crystal's structure or ground state is in some doubt; see the notes after the results.", "values": {"mean_charges_e": {"Mn": 1.66, "F": -0.83}, "mean_basin_volumes_Å3": {"Mn": 10.1, "F": 14.3}}, "structure": {"cell": {"a": 4.956, "b": 5.817, "c": 5.365}, "sites": [["Mn", "4c", 0, 0.1708, 0.25], ["F", "8d", 0.2285, 0.1059, 0.5789]], "relaxed_in": "r²SCAN+U (U = 1.7 eV on Mn)", "starting_structure": "a calculated one from the Materials Project"}, "ground_state": {"method": "r²SCAN+U", "program": "our DFT code", "energy_above_hull_meV_per_atom": 0, "magnetic_order": "antiferromagnetic"}, "notes_on_the_results": {"notes": ["The remaining notes are on the crystal's structure and ground state.", "The crystal's relaxation began in space group P-42m with 12 atoms in the primitive cell, and didn't keep that symmetry.", "In rougher runs, whose k-points may differ, another magnetic order has nearly the lowest one's energy, and a gap in r²SCAN+U that is about 0.4 eV wider.", "Against the structure on which the magnetic orders were first compared, the lowest one's relaxation strains the crystal by up to 4.2% and shifts atoms by up to 0.80 Å."]}, "run_times": {"this_property": ["Our DFT code, r²SCAN+U single point with Bader charges (24 atoms, 144 k-points, spin-polarised): 62 s on 16 vCPUs (AMD EPYC)."]}}